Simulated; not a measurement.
{"formula": "Y3AuZn8", "space_group": "R3m", "property": "plasma frequency and Fermi velocity", "method": {"name": "r²SCAN", "program": "The DFT code and BoltzTraP2 26.3.1", "known_error": "In our tests on 28 metals, its plasma frequencies missed the measured ones by 13% in the median and were mostly too high, most of all in the magnets Fe and FeSn, at 1.7 and 2.6 times the measured."}, "notes": ["BoltzTraP2 interpolated the bands from 728 irreducible k-points. The sums over the Fermi surface are at 300 K, without spin–orbit coupling. The plasma frequency is Drude's, unscreened. All electrons are taken to have one mean free path λ, which isn't calculated. Correlations that make electrons heavier are left out."], "values": {"plasma_frequency_eV": 3.2, "rms_fermi_velocity_1e5_m_per_s": 3.96, "resistivity_times_mean_free_path_1e-16_ohm_m2": 20.3, "lowest_plasma_frequency_eV": 2.89, "highest_plasma_frequency_eV": 3.35, "resistivity_times_mean_free_path_along_best_axis_1e-16_ohm_m2": 18.2, "resistivity_times_mean_free_path_along_worst_axis_1e-16_ohm_m2": 26.5}, "structure": {"cell": {"a": 5.3, "c": 26.444}, "sites": [["Y", "3a", 0, 0, 0], ["Y", "3a", 0, 0, 0.1274], ["Y", "3a", 0, 0, 0.5125], ["Au", "3a", 0, 0, 0.63], ["Zn", "3a", 0, 0, 0.3161], ["Zn", "3a", 0, 0, 0.8178], ["Zn", "9b", 0.1654, 0.8346, 0.3998], ["Zn", "9b", 0.1666, 0.8334, 0.9005]], "relaxed_in": "r²SCAN", "starting_structure": "a calculated one from the Alexandria database"}, "ground_state": {"method": "r²SCAN", "program": "dft", "energy_above_hull_meV_per_atom": 111, "magnetic_order": "none"}, "notes_on_the_results": {"notes": ["The plasma frequency is 3.35 eV in the ab plane and 2.89 along c, with a root mean square of 3.20. On their own k-mesh, these sums have 0.45 states per eV and atom at the Fermi level.", "The resistivity times λ is 18.2 × 10⁻¹⁶ Ω m² in the ab plane and 26.5 along c, with a harmonic mean of 20.3."]}, "run_times": {"this_property": ["r²SCAN single point with band energies (12 atoms, 256 k-points, bands at 48 k-points): 63 s on 4 vCPUs (Intel Xeon).", "r²SCAN single point with band energies, 6 runs (12 atoms, 256 k-points): from 25 s (bands at 132 k-points) to 74 s (bands at 320 k-points) on 16 vCPUs (Intel Xeon), summing to 4.8 min.", "BoltzTraP2, band interpolation and Boltzmann transport, 4 runs (12 atoms, 7 bands): from 4 s (48 irreducible k-points) to 6 s (728 irreducible k-points) on 4 vCPUs (Intel Xeon), summing to 20 s.", "Together these used 82 vCPU-minutes."]}}